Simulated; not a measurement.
{"formula": "ScWCr4", "space_group": "F-43m", "property": "plasma frequency and Fermi velocity", "method": {"name": "r²SCAN", "program": "The DFT code and BoltzTraP2 26.3.1", "known_error": "In our tests on 28 metals, its plasma frequencies missed the measured ones by 13% in the median and were mostly too high, most of all in the magnets Fe and FeSn, at 1.7 and 2.6 times the measured."}, "notes": ["BoltzTraP2 interpolated the bands from 104 irreducible k-points. The sums over the Fermi surface are at 300 K, without spin–orbit coupling. The plasma frequency is Drude's, unscreened. All electrons are taken to have one mean free path λ, which isn't calculated. Correlations that make electrons heavier are left out.", "The remaining notes are on the crystal's structure and ground state.", "r²SCAN puts the magnetic metals Cr, Fe and Co too low in energy beside many of their compounds, so one that has been made can seem unstable, most of all where that element is among its competing phases."], "values": {"plasma_frequency_eV": 4.52, "rms_fermi_velocity_1e5_m_per_s": 4.43, "resistivity_times_mean_free_path_1e-16_ohm_m2": 11.0}, "structure": {"cell": {"a": 6.885}, "sites": [["Sc", "4a", 0, 0, 0], ["W", "4c", 0.25, 0.25, 0.25], ["Cr", "16e", 0.6247, 0.6247, 0.6247]], "relaxed_in": "r²SCAN", "starting_structure": "a calculated one from the Alexandria database"}, "ground_state": {"method": "r²SCAN", "program": "dft", "energy_above_hull_meV_per_atom": 244, "magnetic_order": "none"}, "notes_on_the_results": {"notes": ["On their own k-mesh, these sums have 0.54 states per eV and atom at the Fermi level."]}, "run_times": {"this_property": ["r²SCAN single point with band energies, 3 runs (6 atoms, 8×8×8 k-mesh): from 9 s (bands at 45 k-points) to 26 s (bands at 320 k-points) on 4 vCPUs (AMD EPYC), summing to 48 s.", "BoltzTraP2, band interpolation and Boltzmann transport, 2 runs (6 atoms, 5 bands): 6 s (45 irreducible k-points) and 6 s (104 irreducible k-points) on 4 vCPUs (Intel Xeon).", "Together these used 4.0 vCPU-minutes."]}}